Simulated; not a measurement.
{"formula": "RaFeO3", "space_group": "R3m", "property": "Bader charges", "method": {"name": "r²SCAN+U (U = 2.5 eV on Fe), with Bader's analysis of the density", "program": "our DFT code", "known_error": "In our tests on over 100 crystals, our DFT code's and VASP's mean charges of an element differed by 0.01 e in the median, and by about 0.3 e at most, in perchlorates, where our DFT code's match a calculation with all the electrons."}, "notes": ["Sites are numbered by element in the order of the structure's list, and are given only where an element's atoms differ by 0.05 e or more.", "A Bader charge is not an oxidation state: in a salt it's usually smaller, and in an alloy it also counts how the atoms share the space.", "Our own script averages the atoms' charges, and gives any maximum of the density on a bond between two like atoms of a non-metal or metalloid to those atoms.", "The values leave out spin–orbit coupling.", "The remaining notes are on the crystal's structure and ground state.", "Nearly all the compounds of Ra from which the hull is built are copies of like elements' compounds, so a missing competing phase is likelier than usual.", "In our tests on oxides, the gap in r²SCAN with a U missed measured ones by 0.5 eV on average, and was about as often too wide as too narrow.", "r²SCAN+U can choose the wrong magnetic order, or give one to a crystal that really has none."], "caution": "The crystal's structure or ground state is in some doubt; see the notes after the results.", "values": {"mean_charges_e": {"Ra": 1.65, "Fe": 1.9, "O": -1.18}, "charges_of_unlike_sites_e": {"Fe1": 1.87, "Fe2": 1.84, "Fe3": 1.94, "Fe4": 1.92, "O1": -1.3, "O2": -1.11, "O3": -1.15, "O4": -1.17}, "mean_basin_volumes_Å3": {"Ra": 24.4, "Fe": 7.1, "O": 12.6}}, "structure": {"cell": {"a": 5.825, "c": 28.296}, "sites": [["Ra", "3a", 0, 0, 0], ["Ra", "3a", 0, 0, 0.1613], ["Ra", "3a", 0, 0, 0.4157], ["Ra", "3a", 0, 0, 0.5744], ["Fe", "3a", 0, 0, 0.2923], ["Fe", "3a", 0, 0, 0.693], ["Fe", "3a", 0, 0, 0.7866], ["Fe", "3a", 0, 0, 0.8787], ["O", "9b", 0.1642, 0.8358, 0.3274], ["O", "9b", 0.1917, 0.8083, 0.4978], ["O", "9b", 0.1456, 0.8544, 0.749], ["O", "9b", 0.156, 0.844, 0.9118]], "relaxed_in": "r²SCAN+U (U = 2.5 eV on Fe)", "starting_structure": "a guess, made by putting other elements into another crystal's structure, with its cell estimated from like compounds, by learned potentials and a fit to DFT's volumes"}, "ground_state": {"method": "r²SCAN+U", "program": "our DFT code", "energy_above_hull_meV_per_atom": 0, "magnetic_order": "antiferromagnetic"}, "notes_on_the_results": {"notes": ["The remaining notes are on the crystal's structure and ground state.", "The crystal's relaxation moved far from the starting structure."]}, "run_times": {"this_property": ["Our DFT code, r²SCAN+U single point with Bader charges (40 atoms, 98 k-points, spin-polarised): 2.6 min on 16 vCPUs (Intel Xeon)."]}}